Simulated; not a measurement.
{"formula": "Bi2NiRuO8", "space_group": "Cmmm", "property": "magnetic ground state among collinear orders", "method": {"name": "r²SCAN+U (U = 2.4 eV on Ni)", "program": "dft", "known_error": "On oxides and halides with a U in our tests, it told rightly whether a magnet has a net moment or is an antiferromagnet in 158 of 184, missed measured ordered moments by 0.3 μB on average, and gave an order to 10 of 11 that really have none. Its competing phases and elements may have used any of our builds. Put on one zero, their energies agreed within 0.13 meV per atom in nine of ten, but about one magnetic run in fifty ended in another state."}, "notes": ["The moments are spins alone, and a site's is that within a sphere whose radius is about 0.4 of its atom's shortest bond. That holds only a third to three quarters of a 4d or 5d ion's spin.", "A label such as O2 counts that element's sites, in the structure's order.", "The values with spin–orbit coupling rest on a further run, with no atom moved and the spins started along c. All the others leave it out.", "The magnetic orders were compared without spin–orbit coupling, which is strong on Ru, and can change which is lowest."], "caution": "Some of these results are doubtful; see the notes after them.", "structure": {"cell": {"a": 6.623, "b": 6.685, "c": 6.612}, "sites": [["Bi", "4k", 0, 0, 0.246], ["Ni", "2b", 0.5, 0, 0], ["Ru", "2c", 0.5, 0, 0.5], ["O", "4i", 0, 0.2033, 0], ["O", "4j", 0, 0.2071, 0.5], ["O", "8o", 0.3179, 0, 0.2627]], "relaxed_in": "r²SCAN+U (U = 2.4 eV on Ni)", "starting_structure": "a calculated one from the Alexandria database"}, "values": {"magnetic_order": "antiferromagnetic", "kind_of_order_is_decided_in_this_method": true, "net_moment_μB_per_formula_unit": 0.0, "site_moments_μB": {"Ni": [1.65, -1.65], "Ru": [1.21, -1.21], "O2": [0.05, -0.05], "O3": [0.08, -0.08]}, "with_spin_orbit": {"sizes_of_spin_moments_μB": {"Ni": 1.65, "Ru": 1.19}}, "without_it_on_the_same_k_points": {"sizes_of_spin_moments_μB": {"Ni": 1.65, "Ru": 1.21}}, "list_of_orders": [{"order": "the ground state's order (spins opposed in all of the Ni–Ru pairs at 3.30 Å, half of the Ni–Ni pairs at 4.70 Å and half of the Ru–Ru pairs at 6.61 Å)", "energy_meV_per_magnetic_atom": -24}, {"order": "spins opposed in half of the Ni–Ru pairs at 3.30 Å, half of the Ni–Ni pairs at 4.70 Å and all of the Ru–Ru pairs at 6.61 Å", "energy_meV_per_magnetic_atom": -22}, {"order": "spins opposed in half of the Ni–Ru pairs at 3.30 Å, half of the Ni–Ni pairs at 4.70 Å and half of the Ru–Ru pairs at 6.61 Å", "energy_meV_per_magnetic_atom": -19.5}, {"order": "parallel spins", "energy_meV_per_magnetic_atom": 0}, {"order": "Ni opposed to Ru (spins opposed in all of the Ni–Ru pairs at 3.30 Å, none of the Ni–Ni pairs at 4.70 Å and none of the Ru–Ru pairs at 6.61 Å)", "energy_meV_per_magnetic_atom": 6.3}]}, "ground_state": {"method": "r²SCAN+U", "program": "dft", "energy_above_hull_meV_per_atom": 55}, "notes_on_the_results": {"notes": ["By their coarse meshes of k-points, the list's energies can be several meV off.", "Spins are opposed in all of the Ni–Ru pairs at 3.31 Å and in half of the Ni–Ni pairs at 4.71 Å. The spins form alternating (112) layers, 2.7 Å apart.", "This is the lowest state found from 12 collinear starts. The list's distances and energies, per Ni or Ru atom, are from rougher runs with fewer k-points, on the structure relaxed from parallel spins. With the two compared states relaxed and with the full k-points, this state lies 26 meV per Ni or Ru atom below parallel spins. The list leaves out further states, from −17.6 up. In the list, the states at 0 and +6.3 are metals.", "In its magnetic order, a distortion shifts atoms by up to 0.03 Å, which is averaged out in the structure that is given.", "The electrons with a U may settle in several states, and this is the lowest that a search found in this cell.", "The crystal has moments on Ru, which has no U, and in our tests on such compounds so narrow a gap in r²SCAN+U was typically a seventh of HSE06's."]}}